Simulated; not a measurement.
{"formula": "NdMnO3", "space_group": "Pnma", "property": "relaxed structure and formation energy", "method": {"name": "r²SCAN+U (U = 1.7 eV on Mn)", "program": "our DFT code", "known_error": "On oxides and halides with a U in our tests, it missed measured formation enthalpies by 0.03 eV per atom and volumes by 1% on average. Its competing phases and elements may have used any of our builds. Put on one zero, their energies agreed within 0.13 meV per atom in nine of ten, but about one magnetic run in fifty ended in another state."}, "notes": ["The hull is built from a list of measured and predicted phases of these elements, in the same method. Most of those were relaxed by a learned potential and then loosely by DFT, which in a few left the potential's cell as it was.", "The energies of the metals with a U, and of O₂, F₂ and Cl₂, each have a shift that is fitted to measured formation enthalpies.", "A label such as O1 counts that element's sites, in the structure's order.", "The formation energy is relative to double hcp Nd, Mn's fitted energy and O₂'s fitted energy.", "Nd is calculated as trivalent, with its 4f electrons held in the core, so their moment and levels are left out. Its PAW file is pslibrary's, regenerated with an added f projector that was set by agreement with VASP.", "Holding 4f in the core leaves false steps in formation energy from one lanthanide to the next. In our tests against measurement, and relative to La₂O₃, the sesquioxides in plain r²SCAN are bound too weakly by 0.4 eV for each Pr, 0.25 for Nd and 0.1 for Sm, and too strongly by up to 0.1 for Tb to Er and 0.2 for Tm. Gd's and Lu's, with 4f in the valence, are 0.15 and 0.2 too weak on that scale. The steps are smaller in alloys. The energy above the hull mostly cancels these steps. A frozen 4f shell overstates the lanthanides' contraction. In our r²SCAN tests against measured cells, insulators' volumes were typically 2% too large with Pr or Nd and 1 to 2% too small with Dy to Tm, against 0.5% too large with Y, La or Lu.", "In our tests on oxides, the gap in r²SCAN with a U missed measured ones by 0.5 eV on average, and was about as often too wide as too narrow.", "r²SCAN+U can choose the wrong magnetic order, or give one to a crystal that really has none."], "caution": "Some of these results are doubtful; see the notes after them.", "structure": {"cell": {"a": 5.852, "b": 7.595, "c": 5.435}, "sites": [["Nd", "4c", 0.0709, 0.25, 0.4853], ["Mn", "4a", 0, 0, 0], ["O", "4c", 0.4769, 0.25, 0.5907], ["O", "8d", 0.1838, 0.5456, 0.7145]], "relaxed_in": "r²SCAN+U (U = 1.7 eV on Mn)", "before_relaxation": {"source": "a calculated one from the Materials Project", "space_group": "P2_1/c", "cell": {"a": 7.9, "b": 5.5, "c": 5.658, "beta": 90.57}, "sites": [["Nd", "4e", 0.2485, 0.0156, 0.4474], ["Mn", "2a", 0, 0, 0], ["Mn", "2b", 0.5, 0, 0], ["O", "4e", 0.0534, 0.2132, 0.7048], ["O", "4e", 0.24, 0.5945, 0.527], ["O", "4e", 0.4509, 0.2123, 0.7103]]}}, "values": {"formation_energy_eV_per_atom": -2.97, "energy_above_hull_meV_per_atom": 0, "band_gap_eV": 0.18, "gap_is_direct": false, "least_direct_gap_eV": 0.22, "density_g_per_cm3": 6.8, "volume_Å3_per_atom": 12.08, "magnetic_order_without_4f_moments": "ferromagnetic", "kind_of_order_is_decided_in_this_method": true, "net_moment_without_4f_moments_μB_per_formula_unit": 4.0, "dimensions_of_bonding": 3, "is_polar": false, "nearest_neighbours_Å": {"Mn–O": 1.92, "Nd–O": 2.37}, "neighbours": {"Nd": "8 O at 2.37 to 2.65 Å [1 more O at 3.18 Å]", "Mn": "6 O (2 at 1.92, 2 at 1.97 and 2 at 2.21 Å) [MnO₆ octahedron, uneven bonds]", "O1": "2 Mn at 1.97 Å (150° apart) and 2 Nd at 2.37 and 2.44 Å", "O2": "2 Mn at 1.92 and 2.21 Å and 3 Nd (1 at 2.41, 1 at 2.58 and 1 at 2.65 Å)"}, "shortest_distances_of_other_pairs_Å": {"Nd–Mn": 3.15, "Mn–Mn": 3.8, "Nd–Nd": 3.89}, "lowest_mixture_of_other_formulas": [{"formula": "Nd8Mn7O24", "space_group": "P-1", "share_of_atoms": 0.78, "formation_energy_eV_per_atom": -2.955, "structure_is_by_analogy": true}, {"formula": "MnO", "space_group": "Fm-3m", "share_of_atoms": 0.12, "formation_energy_eV_per_atom": -1.97, "structure_is_from": "the Materials Project"}, {"formula": "Nd2O3", "space_group": "Ia-3", "share_of_atoms": 0.1, "formation_energy_eV_per_atom": -3.705, "structure_is_from": "the Materials Project"}], "energy_above_that_mixture_meV_per_atom": -59}, "measured": ["Measured at an unlisted temperature: a = 5.849 Å, b = 7.543 Å and c = 5.416 Å (Mori et al., Materials Letters 54, 238, 2002; COD 1531799). The relaxed volume is 1.1% larger. In the measured cell, the relaxed fractional coordinates put every atom within 0.03 Å of its measured place.", "The measured magnetic order of its Mn atoms is antiferromagnetic, in an A-type pattern, by neutron diffraction, at low temperature (quoted by Mihalik et al., Physical Review B, 2017).", "The measured Néel temperature of its Mn atoms is about 85 K, from thermal expansion, on a single crystal (Berggold et al., arXiv:cond-mat/0703222, 2007).", "A real order can be non-collinear, or repeat over a longer distance than any of the few arrangements that are calculated.", "Measured: volume 11.67 Å³/atom (323 K, diffraction).", "Measured: volume 11.95 Å³/atom (diffraction)."], "notes_on_the_results": {"notes": ["DFT reaches this structure both by itself and after a learned potential has taken the relaxation's first steps. No distortion of lower symmetry was looked for, except any that an order of spins or orbitals brings, so the crystal may be unstable against one.", "The crystal's relaxation began in space group P2_1/c with 20 atoms in the primitive cell, and ended within 0.03 Å of the higher symmetry of space group Pnma.", "Through its 8 O, Nd shares faces with 2 Mn, edges with 4 Nd and 4 Mn, and corners with 6 Nd and 2 Mn. Through its 6 O, Mn shares faces with 2 Nd, edges with 4 Nd, and corners with 2 Nd and 6 Mn (Mn–O–Mn 150°).", "Another structure of this formula, one built by analogy in space group C2/c, lies 20 meV per atom above the crystal.", "The gap depends on the magnetic order: on the k-points of the final runs in r²SCAN+U, an order with opposed spins at +5.6 meV per Mn has a gap about 1.1 eV wider than the given order's.", "Occupations of the d shells' natural orbitals, out of 1 for each spin, with U = 1.7 eV on Mn: Mn, majority 1.00 × 2, 0.99, 0.96, 0.51 and minority 0.24, 0.14, 0.09, 0.08, 0.06.", "The electrons with a U may settle in several states, and this is the lowest that a search found in this cell.", "The band gap is indirect, from a point near k = (0, 0, 0.21) to Γ. At their nearest, the two edges' k-points lie 0.25 Å⁻¹ apart. Both edges of the gap belong to the majority spin. The least direct gap within one spin lies at a point near k = (0, 0, 0.13). Here k is in the reciprocal axes of the conventional cell."]}, "run_times": {"relaxation_and_ground_state": ["The learned potential PET-OMat, first guess at the structure, which DFT may not use (20 atoms): 12 s on 4 vCPUs (Intel Xeon).", "Our DFT code, r²SCAN+U single point, 10 runs (20 atoms, spin-polarised): from 11 s (24 k-points, light settings) to 30 s (90 k-points, light settings) on 4 vCPUs (AMD EPYC), summing to 3.4 min.", "Our DFT code, r²SCAN+U single point, 24 runs (spin-polarised): from 10 s (20 atoms, 72 k-points, light settings) to 85 s (40 atoms, 80 k-points) on 16 vCPUs (AMD EPYC), summing to 14 min.", "Our DFT code, r²SCAN+U search for the lowest filling of the orbitals, 3 runs (20 atoms, spin-polarised, light settings): from 12 s (18 k-points) to 53 s (12 k-points) on 4 vCPUs (AMD EPYC), summing to 88 s.", "Our DFT code, r²SCAN+U relaxation, 6 runs (spin-polarised): from 20 s (20 atoms, 36 k-points, 7 steps) to 1.8 min (40 atoms, 36 k-points, 8 steps) on 16 vCPUs (AMD EPYC), summing to 5.4 min.", "Our DFT code, r²SCAN+U single point with band energies, 3 runs (20 atoms, 160 k-points, spin-polarised): from 11 s (bands at 27 k-points) to 30 s (bands at 116 k-points) on 16 vCPUs (AMD EPYC), summing to 55 s.", "Together these used 5.8 vCPU-hours."]}}